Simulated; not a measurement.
{"material": "Hf(0001) on Ti-ended Ti₂AlC(0001) (211 MAX structure)", "family": "metal films on conducting carbides and nitrides", "design": {"metal": "Hf(0001)", "substrate": "Ti2AlC(0001):Ti"}, "interface": "Hf(0001) on Ti-ended Ti₂AlC(0001) (211 MAX structure)", "metal_structure": "hcp", "model": "A clean film on a clean face, at 0 K. It is strained to a common cell with at least six of its atoms to a layer, and never to a smaller one or a multiple of that, even where the two lattices match, so it usually meets the face at many different sites. The work of adhesion is the work to part them, or twice the metal's surface energy if that is less. The contact angle follows from it by the Young–Dupré equation.", "method": "r²SCAN+rVV10 with PAW at 450 eV, in the DFT code. The learned potential PET-MAD searched for the face's reconstruction and the film's placing, and DFT relaxed the lowest that it found, with the ceramic's lower half held and the film's outer layers rigid. There is no dipole correction. Each material's crystal and surface energy, and an insulator's band edges, were calculated once beforehand, and aren't among this design's timed runs.", "check_against_measurements": {"summary": "The work of adhesion was compared with published wetting, mostly read at second hand (Samsonov 1980, Xiao 1996, Nicholas 1998, Frage 2002, and others). Nearly all is of liquid drops, whose works were divided by 0.78, the median ratio of the liquids' measured tensions to the calculated surface energies. Only six pairs on these crystals were scored, too few for a verdict. Changes between Ag, Cu, Co and Ni on TiN were 0.89 J/m² off, against 1.68 for predicting none. The one change of substrate was 2.7 J/m² off, against a single doubtful angle for Co on ZrN, so the least change is supported only for a change of metal. On TiN and TiC, Ag, Cu, Co and Sn came out 0.5 to 1.2 J/m² too high. Pairs that reacted in the laboratory or were disputed were left out, though some are allowed here, such as Co on TiC. The angle was not scored, and the height is unchecked. Those six are all on the rock salt structure. Two that were found later, Cu on Mo₂C and Ag on Ti₂SnC, were missed by 0.1 and 0.2 J/m². The second was calculated to wet fully, so its value is just twice silver's surface energy. The other structures are unchecked, as are films of Sb, Bi and compounds.", "properties": {"work of adhesion": {"bar": "missed, with an error in a change of 1.30 J/m² where at most 0.45 was allowed, on 4 independent changes where 8 were needed", "least_change_taken_as_resolved": "1.5 J/m²"}}}, "warnings": ["This face's ending names its highest atoms, or an ionic crystal's highest cation, which needn't make up its whole outer plane."], "caution": "Some of these results are doubtful; see the notes after them.", "work_of_adhesion_J_per_m2": 4.28, "work_to_part_J_per_m2": 4.28, "work_to_part_before_sides_relax_J_per_m2": 4.33, "work_to_part_by_PET_MAD_J_per_m2": 3.94, "given_back_as_sides_relax_J_per_m2": {"film": 0.03, "ceramic": 0.02}, "contact_angle_degrees": 12, "metal_surface_energy_J_per_m2": 2.17, "ceramic_surface_energy_mean_of_both_faces_J_per_m2": 2.33, "first_layer_above_highest_ceramic_atom_angstrom": 2.65, "first_layer_to_nearest_ceramic_atom": {"Hf–Al": {"least_angstrom": 7.32, "mean_angstrom": 7.35, "film_atoms": 7, "film_atoms_near_the_least": 7, "near_means_within_angstrom": 0.35}, "Hf–Ti": {"least_angstrom": 2.8, "mean_angstrom": 2.93, "film_atoms": 7, "film_atoms_near_the_least": 7, "near_means_within_angstrom": 0.35}, "Hf–C": {"least_angstrom": 3.81, "mean_angstrom": 3.99, "film_atoms": 7, "film_atoms_near_the_least": 7, "near_means_within_angstrom": 0.35}}, "in_the_top_angstrom_of_a_cell_of_the_bare_face": "1 Ti", "area_angstrom2": 56.4, "film_principal_strains": [-0.0428, -0.0428], "angle_as_laid_between_film_shortest_in_plane_bond_and_face_shortest_repeat_degrees": 21.8, "k_mesh": [4, 4, 1], "crystals": ["Ti₂AlC is indexed in P63/mmc, with a = 3.049 Å, c = 13.687 Å, as DFT relaxed it. It started from the Materials Project's entry mp-12990, which PET-MAD relaxed first."], "structure_relaxed_by_PET_MAD": {"cell_angstrom": [[1.525, -7.923, 0.0], [7.624, -2.641, 0.0], [0.0, 0.0, 32.776]], "elements": ["Al", "Al", "Al", "Al", "Al", "Al", "Al", "Ti", "Ti", "Ti", "Ti", "Ti", "Ti", "Ti", "C", "C", "C", "C", "C", "C", "C", "Ti", "Ti", "Ti", "Ti", "Ti", "Ti", "Ti", "Al", "Al", "Al", "Al", "Al", "Al", "Al", "Ti", "Ti", "Ti", "Ti", "Ti", "Ti", "Ti", "C", "C", "C", "C", "C", "C", "C", "Ti", "Ti", "Ti", "Ti", "Ti", "Ti", "Ti", "Hf", "Hf", "Hf", "Hf", "Hf", "Hf", "Hf", "Hf", "Hf", "Hf", "Hf", "Hf", "Hf", "Hf", "Hf", "Hf", "Hf", "Hf", "Hf", "Hf", "Hf", "Hf", "Hf", "Hf", "Hf", "Hf", "Hf", "Hf"], "positions_angstrom": [[4.574, -6.162, 5.5], [1.524, -6.162, 5.5], [3.049, -3.521, 5.5], [7.623, -6.162, 5.5], [1.524, -0.88, 5.5], [6.098, -3.521, 5.5], [6.098, -8.803, 5.5], [6.098, -7.042, 7.73], [3.049, -7.042, 7.73], [4.574, -4.402, 7.73], [1.524, -4.402, 7.73], [3.049, -1.761, 7.73], [7.623, -4.402, 7.73], [7.623, -9.683, 7.73], [7.623, -7.923, 8.892], [4.574, -7.923, 8.892], [6.098, -5.282, 8.892], [3.049, -5.282, 8.892], [4.574, -2.641, 8.892], [1.524, -2.641, 8.892], [7.623, -2.641, 8.892], [4.574, -6.162, 10.03], [1.525, -6.162, 10.03], [3.049, -3.521, 10.03], [7.624, -6.162, 10.03], [1.525, -0.88, 10.03], [6.099, -3.521, 10.03], [6.099, -8.803, 10.03], [6.098, -7.038, 12.309], [3.049, -7.04, 12.305], [4.569, -4.402, 12.305], [1.521, -4.395, 12.304], [3.05, -1.759, 12.305], [7.624, -4.402, 12.305], [7.619, -9.679, 12.304], [4.573, -6.166, 14.591], [1.518, -6.158, 14.577], [3.047, -3.523, 14.586], [7.624, -6.157, 14.594], [1.532, -0.885, 14.583], [6.095, -3.527, 14.577], [6.099, -8.8, 14.59], [7.618, -7.919, 15.741], [4.575, -7.922, 15.745], [6.104, -5.28, 15.743], [3.038, -5.286, 15.738], [4.578, -2.656, 15.733], [1.534, -2.633, 15.752], [9.14, -10.562, 15.711], [6.089, -7.026, 16.91], [3.022, -7.058, 16.87], [4.571, -4.439, 16.878], [1.511, -4.393, 16.867], [3.093, -1.758, 16.881], [7.635, -4.366, 16.883], [7.616, -9.686, 16.877], [8.505, -13.344, 19.588], [6.163, -11.324, 19.595], [3.665, -9.509, 19.596], [9.004, -10.307, 19.525], [6.586, -8.423, 19.544], [5.766, -14.401, 19.507], [10.981, -15.214, 19.657], [10.28, -13.552, 22.131], [7.898, -11.657, 22.127], [5.472, -9.77, 22.142], [3.097, -7.865, 22.134], [8.317, -8.652, 22.126], [7.454, -14.69, 22.161], [5.082, -12.79, 22.128], [8.538, -13.288, 24.763], [6.142, -11.402, 24.763], [3.746, -9.515, 24.763], [8.974, -10.27, 24.763], [6.578, -8.384, 24.763], [5.707, -14.42, 24.763], [10.934, -15.174, 24.763], [10.281, -13.54, 27.276], [7.885, -11.653, 27.276], [5.489, -9.767, 27.276], [3.093, -7.88, 27.276], [8.32, -8.635, 27.276], [7.449, -14.671, 27.276], [5.053, -12.785, 27.276]]}, "structure_relaxed_by_DFT": {"cell_angstrom": [[1.525, -7.923, 0.0], [7.624, -2.641, 0.0], [0.0, 0.0, 32.776]], "elements": ["Al", "Al", "Al", "Al", "Al", "Al", "Al", "Ti", "Ti", "Ti", "Ti", "Ti", "Ti", "Ti", "C", "C", "C", "C", "C", "C", "C", "Ti", "Ti", "Ti", "Ti", "Ti", "Ti", "Ti", "Al", "Al", "Al", "Al", "Al", "Al", "Al", "Ti", "Ti", "Ti", "Ti", "Ti", "Ti", "Ti", "C", "C", "C", "C", "C", "C", "C", "Ti", "Ti", "Ti", "Ti", "Ti", "Ti", "Ti", "Hf", "Hf", "Hf", "Hf", "Hf", "Hf", "Hf", "Hf", "Hf", "Hf", "Hf", "Hf", "Hf", "Hf", "Hf", "Hf", "Hf", "Hf", "Hf", "Hf", "Hf", "Hf", "Hf", "Hf", "Hf", "Hf", "Hf", "Hf"], "positions_angstrom": [[4.574, -6.162, 5.5], [1.524, -6.162, 5.5], [3.049, -3.521, 5.5], [7.623, -6.162, 5.5], [1.524, -0.88, 5.5], [6.098, -3.521, 5.5], [6.098, -8.803, 5.5], [6.098, -7.042, 7.73], [3.049, -7.042, 7.73], [4.574, -4.402, 7.73], [1.524, -4.402, 7.73], [3.049, -1.761, 7.73], [7.623, -4.402, 7.73], [7.623, -9.683, 7.73], [7.623, -7.923, 8.892], [4.574, -7.923, 8.892], [6.098, -5.282, 8.892], [3.049, -5.282, 8.892], [4.574, -2.641, 8.892], [1.524, -2.641, 8.892], [7.623, -2.641, 8.892], [4.574, -6.162, 10.03], [1.525, -6.162, 10.03], [3.049, -3.521, 10.03], [7.624, -6.162, 10.03], [1.525, -0.88, 10.03], [6.099, -3.521, 10.03], [6.099, -8.803, 10.03], [6.1, -7.042, 12.312], [3.05, -7.045, 12.309], [4.576, -4.406, 12.31], [1.52, -4.399, 12.311], [3.053, -1.759, 12.31], [7.623, -4.402, 12.31], [7.619, -9.686, 12.308], [4.577, -6.17, 14.587], [1.519, -6.168, 14.581], [3.052, -3.524, 14.585], [7.62, -6.16, 14.594], [1.528, -0.883, 14.587], [6.1, -3.527, 14.588], [6.1, -8.803, 14.589], [7.617, -7.923, 15.734], [4.575, -7.924, 15.726], [6.106, -5.284, 15.743], [3.043, -5.29, 15.724], [4.577, -2.659, 15.736], [1.535, -2.637, 15.739], [9.144, -10.562, 15.734], [6.085, -7.037, 16.912], [3.045, -7.056, 16.882], [4.566, -4.442, 16.882], [1.514, -4.403, 16.852], [3.085, -1.758, 16.878], [7.642, -4.386, 16.893], [7.613, -9.68, 16.889], [8.502, -13.336, 19.589], [6.15, -11.332, 19.587], [3.679, -9.497, 19.581], [8.992, -10.295, 19.53], [6.566, -8.404, 19.544], [5.766, -14.399, 19.508], [10.963, -15.2, 19.626], [10.272, -13.546, 22.06], [7.886, -11.646, 22.067], [5.477, -9.762, 22.085], [3.093, -7.876, 22.08], [8.324, -8.65, 22.064], [7.446, -14.679, 22.111], [5.07, -12.782, 22.065], [8.542, -13.288, 24.737], [6.146, -11.402, 24.737], [3.75, -9.516, 24.737], [8.978, -10.27, 24.737], [6.582, -8.384, 24.737], [5.711, -14.42, 24.737], [10.938, -15.175, 24.737], [10.285, -13.54, 27.25], [7.889, -11.654, 27.25], [5.493, -9.767, 27.25], [3.097, -7.881, 27.25], [8.324, -8.636, 27.25], [7.453, -14.672, 27.25], [5.057, -12.786, 27.25]]}, "notes_on_the_results": {"known_limit": "The work to part is the strained film's, while the metal's surface energy is the unstrained one. The contact angle, the cap on the work of adhesion and any interface energy therefore mix the two, and may be biased where the strain changes the film's area by over 5%, as it does in this cell. The size of that bias wasn't calculated. "}, "run_times": ["search of a film's placings with PET-MAD (84 atoms): 38 s on 16 vCPUs (AMD EPYC).", "r²SCAN+rVV10 relaxation of a slab, 5 runs (28 to 84 atoms): 23 to 266 s each on 16 vCPUs (AMD EPYC)."]}